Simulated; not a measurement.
{"formula": "KNdW2O8", "space_group": "C2/m", "property": "surface energy and band edges", "of": {"face": "(1 1 0)", "termination": "O, with O at 0.52 Å and KNdO2 at 0.77 Å beneath it as cut"}, "method": {"name": "r²SCAN on a slab, with HSE06 for the band edges that are marked so", "program": "our DFT code", "known_error": "In our tests on ten faces, ionisation energies were on average 0.4 eV off in HSE06 and 0.8 in r²SCAN, and up to 1.1 and 1.7 too low (MgO), and seven faces' affinities 0.3 and 0.4 eV off on average, and up to 0.9 and 1.2; the surface energy is untested."}, "notes": ["The cut breaks 7.8 K–O (2.69 to 2.84 Å) and 7.8 Nd–O (2.46 to 2.53 Å) bonds per nm², for the two new faces together.", "The band edges leave out the 4f levels of Nd, which may really lie in the gap and set the ionisation energy or the affinity.", "The slab is bare and stoichiometric. A learned potential (PET-OMat) chose its cut and starting positions, from which r²SCAN relaxed it, with its middle held. A reconstruction may have been missed.", "The values leave out spin–orbit coupling.", "The remaining notes are on the crystal's structure and ground state.", "Nd is calculated as trivalent, with its 4f electrons held in the core, so their moment and levels are left out. Its PAW file is pslibrary's, regenerated with an added f projector that was set by agreement with VASP.", "The gap in r²SCAN is usually too narrow, but the 4f levels that are left out, above all Pr's and Tb's, can really lie inside a wide gap, and make the real one narrower still.", "The ground state's values with spin–orbit coupling are our DFT code's without it, plus the changes that VASP finds in r²SCAN, since our DFT code can't add it with our PAW files that hold 4f electrons in the core."], "values": {"surface_energy_J_per_m2": 0.5, "ionisation_energy_eV": 6.48, "electron_affinity_eV": 2.38, "ionisation_energy_hse06_eV": 7.26, "electron_affinity_hse06_eV": 2.08, "gap_at_face_eV": 4.1, "tensile_surface_stress_averaged_over_directions_N_per_m": 1.0, "outer_atoms_move_out_from_slab_middle_A": {"O": -0.04}}, "structure": {"cell": {"a": 10.217, "b": 10.813, "c": 7.51, "beta": 126.16}, "sites": [["K", "4i", 0.1885, 0, 0.5253], ["Nd", "4g", 0, 0.1957, 0], ["W", "4h", 0, 0.3352, 0.5], ["W", "4i", 0.2996, 0, 0.0558], ["O", "4i", 0.0768, 0, 0.896], ["O", "4i", 0.4846, 0, 0.6584], ["O", "8j", 0.0453, 0.2359, 0.3553], ["O", "8j", 0.1695, 0.373, 0.0659], ["O", "8j", 0.2185, 0.3742, 0.736]], "relaxed_in": "r²SCAN", "starting_structure": "a measured one from the Crystallography Open Database", "slab": {"atoms": 72, "thickness_A": 19.7, "surface_cell": {"a": 7.44, "b": 7.51, "gamma": 113.9}}}, "ground_state": {"method": "r²SCAN", "program": "our DFT code", "energy_above_hull_meV_per_atom": 0, "magnetic_order_without_4f_moments": "none"}, "run_times": {"this_property": ["The learned potential PET-OMat, first guess at the structure, which DFT may not use (24 atoms): 9 s on 4 vCPUs (Intel Xeon).", "The learned potential PET-OMat, screening and relaxations of candidate slabs, 3 runs (at most 128 atoms): from 2.4 min (1 face) to 14 min (15 faces) on 16 vCPUs (AMD EPYC), summing to 19 min.", "Our DFT code, r²SCAN relaxation in a fixed cell, 8 runs (cell with vacuum): from 20 s (48 atoms, 6 k-points, 7 steps) to 58 s (72 atoms, 9 k-points, 7 steps) on 16 vCPUs, summing to 4.6 min.", "Our DFT code, r²SCAN single point, 11 runs (cell with vacuum): from 10 s (48 atoms, 4 k-points) to 57 s (72 atoms, 9 k-points) on 16 vCPUs, summing to 4.0 min.", "Our DFT code, r²SCAN single point, 4 runs: from 22 s (24 atoms, 36 k-points) to 43 s (48 atoms, 4 k-points, cell with vacuum) on 4 vCPUs, summing to 1.9 min.", "Our DFT code, r²SCAN single point with band energies, 4 runs (72 atoms, 9 k-points, bands at 20 k-points, cell with vacuum): 43 to 95 s each on 16 vCPUs, summing to 4.6 min.", "Our DFT code, r²SCAN single point with band energies, 2 runs (24 atoms, bands at 1 k-point): 9 s (16 k-points) and 15 s (3×3×3 k-mesh) on 4 vCPUs.", "Our DFT code, HSE06 single point with band energies (24 atoms, 16 k-points, bands at 6 k-points): 2.9 min on 16 vCPUs (Intel Xeon).", "Our DFT code, HSE06 single point, 4 runs (48 atoms, 4 k-points, cell with vacuum): 7.6 to 11 min each on 16 vCPUs (AMD EPYC), summing to 40 min.", "Together these used 20 vCPU-hours.", "These runs were for 4 cuts of its faces together."]}}